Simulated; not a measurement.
{"formula": "Ti2Ta5Nb5", "space_group": "C2/m", "property": "magnetic ground state among collinear orders", "method": {"name": "r²SCAN", "program": "dft", "known_error": "On metals with no moment on V to Ni or in an f shell in our tests, it told rightly whether a magnet has a net moment or is an antiferromagnet in 4 of 7, gave moments to 7 of 18 that have no magnetic order, and made weak magnets' moments several times too large. Its competing phases and elements may have used any of our builds. Put on one zero, their energies agreed within 0.13 meV per atom in nine of ten, but about one magnetic run in fifty ended in another state."}, "notes": ["The moments are spins alone, and a site's is that within a sphere whose radius is about 0.4 of its atom's shortest bond.", "A label such as Ta1 counts that element's sites, in the structure's order.", "The values with spin–orbit coupling rest on a further run, with no atom moved and the spins started along c. All the others leave it out."], "caution": "Some of these results are doubtful; see the notes after them.", "values": {"magnetic_order": "antiferromagnetic", "kind_of_order_is_decided_in_this_method": true, "net_moment_μB_per_formula_unit": 0.0, "site_moments_μB": {"Ti": [0.57, -0.57], "Ta1": [0.11, -0.11], "Ta2": [0.03, -0.03], "Ta3": [0.06, -0.06], "Nb1": [0.08, -0.08], "Nb3": [0.07, -0.07]}, "with_spin_orbit": {"sizes_of_spin_moments_μB": {"Ti": 0.56}}, "without_it_on_the_same_k_points": {"sizes_of_spin_moments_μB": {"Ti": 0.57}}, "list_of_orders": [{"order": "the ground state's order (spins opposed in all of the Ti–Ti pairs at 3.30 Å and none at 4.66 Å)", "energy_meV_per_magnetic_atom": -8.4}, {"order": "spins opposed in all of the Ti–Ti pairs at 3.30 Å and 1/3 at 4.66 Å", "energy_meV_per_magnetic_atom": -5.4}, {"order": "no moments", "energy_meV_per_magnetic_atom": 0}]}, "structure": {"cell": {"a": 14.018, "b": 4.663, "c": 8.062, "beta": 125.42}, "sites": [["Ti", "4i", 0.3319, 0, 0.9931], ["Ta", "2a", 0, 0, 0], ["Ta", "4i", 0.0796, 0, 0.7421], ["Ta", "4i", 0.1726, 0, 0.5046], ["Nb", "2d", 0, 0.5, 0.5], ["Nb", "4i", 0.2523, 0, 0.2468], ["Nb", "4i", 0.4202, 0, 0.7478]], "relaxed_in": "r²SCAN", "starting_structure": "a calculated one from the Alexandria database"}, "ground_state": {"method": "r²SCAN", "program": "dft", "energy_above_hull_meV_per_atom": 36}, "notes_on_the_results": {"notes": ["By their coarse meshes of k-points, the list's energies can be several meV off.", "Spins are opposed in all of the Ti–Ti pairs at 3.32 Å and in none at 4.66 Å. The spins form alternating (010) layers, 2.3 Å apart. DFT often gives a metal weak moments that the real one lacks, so this one's may not be real.", "This is the lowest state found from 15 collinear starts. The list's distances and energies, per Ti, are from rougher runs with fewer k-points, on the structure relaxed from parallel spins. With the two compared states relaxed and with the full k-points, this state lies 7.3 meV per Ti below the state without moments."]}}